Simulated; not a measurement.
{"formula": "AuF2", "space_group": "Cmce", "property": "band gap and magnetic moments under pressure", "method": {"name": "r²SCAN+rVV10, from cells of slightly less and more volume with the shape and atoms relaxed, at 0 K", "program": "dft", "known_error": "In our tests of r²SCAN on nine mostly stiff crystals without moments, the gap's dE/d ln V was on average 1.0 eV from the measured one and its dE/dP 7 meV per GPa, though a soft crystal's error per GPa can be many times that, and those tests say nothing of a magnet's slopes."}, "notes": ["Its molecules, chains or layers are only weakly bound to one another, so the modulus, and any slope per GPa, is rough.", "The slopes leave out spin–orbit coupling, which can change them.", "The remaining notes are on the crystal's structure and ground state.", "Without a U, the gap in r²SCAN+rVV10 of a compound with moments on an open d shell can be several times too narrow.", "With spin–orbit coupling a gap in r²SCAN+rVV10 is usually too narrow, so it needn't be nearer the real one than the gap without.", "r²SCAN+rVV10 can choose the wrong magnetic order, or give one to a crystal that really has none."], "caution": "Some of these results are doubtful; see the notes after them.", "structure": {"cell": {"a": 5.908, "b": 5.922, "c": 5.088}, "sites": [["Au", "4a", 0, 0, 0], ["F", "8e", 0.25, 0.1309, 0.25]], "relaxed_in": "r²SCAN+rVV10", "starting_structure": "a calculated one from the Alexandria database"}, "values": {"gap_slope_with_pressure_meV_per_GPa": 9.8, "gap_slope_with_log_volume_eV": -0.44, "least_direct_gap_slope_with_log_volume_eV": -0.18, "log_moment_slope_with_log_volume": -0.12, "hydrostatic_bulk_modulus_GPa": 44.9}, "ground_state": {"method": "r²SCAN+rVV10", "program": "dft", "energy_above_hull_meV_per_atom": 71, "band_gap_eV": 0.71, "band_gap_with_spin_orbit_eV": 0.59, "magnetic_order": "antiferromagnetic"}, "notes_on_the_results": {"notes": ["With 2% less and more volume (steps of 0.02 in ln V), and the shape and atoms relaxed, in the same magnetic order, the pressure changes by +0.97 and −0.83 GPa, which is a bulk modulus of 44.9 GPa. Each 1% of volume changes a by −0.04%, b by 0.73% and c by 0.31%.", "The r²SCAN+rVV10 gap changes by +8 meV when squeezed and by −9 meV when stretched, so dE/d ln V is −0.44 eV and dE/dP is 9.8 meV per GPa.", "The least direct gap changes by +3 meV when squeezed and by −4 meV when stretched, so its dE/d ln V is −0.18 eV and its dE/dP is 4.1 meV per GPa.", "The integral of the spin density's size, which is 0.24 μB per atom, changes by +0.20% when squeezed and by −0.27% when stretched, so d ln m/d ln V is −0.12.", "A slope of under 1 eV in the volume is within the method's error, so even its sign is unsure.", "The remaining notes are on the crystal's structure and ground state.", "The crystal's relaxation began in space group Pbca with 12 atoms in the primitive cell, and ended within 0.03 Å of the higher symmetry of space group Cmce."]}, "run_times": {"this_property": ["r²SCAN+rVV10 relaxation in a fixed cell, 8 runs (12 atoms, 240 k-points, spin-polarised): from 18 s (1 step) to 33 s (3 steps) on 16 vCPUs (Intel Xeon), summing to 3.2 min.", "r²SCAN+rVV10 single point, 2 runs (6 atoms, spin-polarised): 9 s (500 k-points) and 10 s (384 k-points) on 16 vCPUs (Intel Xeon).", "r²SCAN+rVV10 single point with band energies, 3 runs (6 atoms, spin-polarised): from 7 s (384 k-points, bands at 78 k-points) to 14 s (500 k-points, bands at 79 k-points) on 16 vCPUs, summing to 35 s.", "Together these used 66 vCPU-minutes."]}}